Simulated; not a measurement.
{"formula": "Ba2MnNbO6", "space_group": "C2/c", "property": "band gap and magnetic moments under pressure", "method": {"name": "r²SCAN+U (U = 1.7 eV on Mn), from cells of slightly less and more volume with the shape and atoms relaxed, at 0 K", "program": "dft", "known_error": "In our tests of r²SCAN on nine mostly stiff crystals without moments, the gap's dE/d ln V was on average 1.0 eV from the measured one and its dE/dP 7 meV per GPa, though a soft crystal's error per GPa can be many times that, and those tests say nothing of a magnet's slopes."}, "notes": ["The remaining notes are on the crystal's structure and ground state.", "In our tests on oxides, the gap in r²SCAN with a U missed measured ones by 0.5 eV on average, and was about as often too wide as too narrow.", "r²SCAN+U can choose the wrong magnetic order, or give one to a crystal that really has none."], "values": {"gap_slope_with_pressure_meV_per_GPa": -25.1, "gap_slope_with_log_volume_eV": 3.56, "least_direct_gap_slope_with_log_volume_eV": 3.56, "log_moment_slope_with_log_volume": 0.28, "hydrostatic_bulk_modulus_GPa": 142}, "structure": {"cell": {"a": 9.834, "b": 5.824, "c": 9.861, "beta": 107.78}, "sites": [["Ba", "8f", 0.1249, 0.2418, 0.6254], ["Mn", "4c", 0.25, 0.25, 0], ["Nb", "4e", 0, 0.2624, 0.25], ["O", "8f", 0.1185, 0.0354, 0.3701], ["O", "8f", 0.1264, 0.2673, 0.1236], ["O", "8f", 0.1266, 0.4787, 0.873]], "relaxed_in": "r²SCAN+U (U = 1.7 eV on Mn)", "starting_structure": "a calculated one from the Materials Project"}, "ground_state": {"method": "r²SCAN+U", "program": "dft", "energy_above_hull_meV_per_atom": 2, "band_gap_eV": 1.22, "magnetic_order": "antiferromagnetic"}, "notes_on_the_results": {"notes": ["With 2% less and more volume (steps of 0.02 in ln V), and the shape and atoms relaxed, in the same magnetic order, the pressure changes by +3.00 and −2.67 GPa, which is a bulk modulus of 142 GPa. Each 1% of volume changes a by 0.27%, b by 0.40% and c by 0.28%, and the angles too.", "The r²SCAN+U gap changes by −70 meV when squeezed and by +73 meV when stretched, so dE/d ln V is 3.56 eV and dE/dP is −25.1 meV per GPa.", "The gap stays direct, so the least direct gap has nearly the same slope.", "The integral of the spin density's size, which is 0.43 μB per atom, changes by −0.55% when squeezed and by +0.56% when stretched, so d ln m/d ln V is 0.28."]}, "run_times": {"this_property": ["r²SCAN+U relaxation in a fixed cell, 7 runs (40 atoms, 80 k-points, spin-polarised): from 66 s to 93 s (both of those: 5 steps) on 16 vCPUs (AMD EPYC), summing to 9.4 min.", "r²SCAN+U single point with band energies, 3 runs (40 atoms, 80 k-points, spin-polarised): from 55 s (bands at 36 k-points) to 75 s (bands at 27 k-points) on 16 vCPUs (AMD EPYC), summing to 3.3 min.", "Together these used 3.4 vCPU-hours."]}}